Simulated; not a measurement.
{"formula": "MgIn2S4", "space_group": "Fd-3m", "property": "point defect", "of": {"defect": "In on S's site"}, "method": {"name": "r²SCAN supercell at one k-point, searched from several starting structures in PBEsol, corrected for its size, and set against HSE06's band edges", "program": "VASP 6.6.1, with our DFT code for the band edges and the permittivity, and pydefect 0.10.1 for the correction"}, "notes": ["The remaining notes are on the crystal's structure and ground state.", "The gap in r²SCAN is typically 20 to 30% too narrow, by our tests."], "caution": "Some of these results are doubtful; see the notes after them.", "values": {"host_band_gap_eV": 2.75, "stable_charges": null, "transition_levels": [{"charges": "+3/+1", "above_valence_band_eV": 2.17, "below_conduction_band_eV": 0.58}, {"charges": "+1/-1", "above_valence_band_eV": 2.34, "below_conduction_band_eV": 0.41}, {"charges": "-1/-2", "above_valence_band_eV": 2.71, "below_conduction_band_eV": 0.04}], "formation_energy_with_fermi_level_at_valence_band_top_eV": {"+3": -3.16, "+2": -0.77, "+1": 1.17, "-1": 5.85, "-2": 8.56, "-3": 11.49}, "formation_energy_with_fermi_level_in_mid_gap_eV": null, "growth_for_these_energies": {"favours_the_defect": "most", "chemical_potentials_from_elements_at_0_K_eV": {"In": -0.24, "S": -1.16}, "in_equilibrium_with": ["solid MgS from the Materials Project", "solid InS from the Materials Project"]}, "opposite_growth": {"chemical_potentials_from_elements_at_0_K_eV": {"In": -1.98, "S": 0.0}, "in_equilibrium_with": ["elemental S", "solid MgS from the Materials Project"], "adds_to_formation_energy_eV": 2.9}, "unpaired_electrons": {"+3": 0, "+1": 0, "-1": null, "-2": 1}, "capture_of_a_carrier": {"charge_before": 1, "captures": "hole", "zero_phonon_line_eV": 1.95, "relaxation_energy_eV": 0.42, "mean_phonon_energy_meV": 22, "huang_rhys_factor": null, "classical_barrier_to_nonradiative_capture_eV": 1.37, "emission_peak_if_radiative_eV": 1.53, "emission_width_at_300_K_eV": 0.36}}, "structure": {"origin_choice": 2, "cell": {"a": 10.8}, "sites": [["Mg", "8a", 0.125, 0.125, 0.125], ["In", "16d", 0.5, 0.5, 0.5], ["S", "32e", 0.257, 0.257, 0.257]], "relaxed_in": "r²SCAN", "starting_structure": "a calculated one from the Materials Project"}, "ground_state": {"method": "r²SCAN", "program": "our DFT code", "energy_above_hull_meV_per_atom": 0, "magnetic_order": "none"}, "notes_on_the_results": {"notes": ["Charges from +3 to −3 were calculated, in a supercell of 56 atoms whose images lie 10.8 Å apart. There, at one mean-value k-point, away from Γ, VASP relaxed 24 defect structures with PBEsol, and then, with r²SCAN, the best at each charge that the defect held. A relaxation stops, often at its first step in the second functional, once it is predicted to gain under 4 meV more in the first or 8 meV in the second, and that gain is counted. One that runs out of steps may have up to 50 meV left. The size correction (after Kumagai and Oba) uses a static permittivity of 11.4.", "Aligned by the mean electrostatic potential, HSE06's valence-band top lies 0.38 eV below r²SCAN's, and its conduction-band bottom 0.17 eV above r²SCAN's, whose gap is 2.20 eV with the supercell's settings. Unless it is said below, a deep level stays put while those edges move, so its depth changes by that edge's shift.", "The level (+3/+1) takes more than one electron at once (negative U), and there the charge +2 lies 0.22 eV higher. The level (+1/−1) takes more than one electron at once (negative U), and there the charge 0 lies 0.37 eV higher by a hydrogen-like estimate.", "At a charge of −2, with one unpaired electron and 68% of the atoms' spin on three In and two S, it has 1 Mg at 2.67 Å and 3 In at 2.75 to 2.86 Å, where S had 1 Mg at 2.47 Å and 3 In at 2.63 Å, and lies 0.3 Å off the site. At a charge of −1, it has 1 Mg at 2.68 Å and 3 In at 2.75 to 3.01 Å, where S had 1 Mg at 2.47 Å and 3 In at 2.63 Å, and lies 0.4 Å off the site. At a charge of +1, it has 4 S at 2.85 to 3.11 Å, 1 In at 3.00 Å and 2 Mg at 3.24 to 3.47 Å, where S had 1 Mg at 2.47 Å and 3 In at 2.63 Å (of which 2 In are now 3.57 to 4.63 Å away), and lies 1.7 Å off the site, and one Mg atom has moved 1.9 Å away from the defect's site. At a charge of +3, it has 3 S at 2.91 to 2.94 Å and 1 Mg at 3.21 Å, where S had 1 Mg at 2.47 Å and 3 In at 2.63 Å (of which 3 In are now 3.80 to 3.84 Å away), and lies 1.3 Å off the site, and one Mg atom has moved 2.1 Å away from the defect's site.", "At a charge of +1 the defect can capture a hole from the valence-band top, which frees 1.95 eV. The atoms then move, by 15.4 amu^½ Å in mass-weighted distance, and give 0.42 eV to phonons, so the emission peaks at 1.53 eV. Of that relaxation, 0.15 eV is the correction for the cell's size, mostly for the ions' polarisation beyond it. The motion and its forces are only those within the cell. By the forces that set off that motion, the phonons' mean energy is 22 meV, and so the Huang–Rhys factor is 19. That makes the band 0.23 eV wide at half its height in the cold, and 0.36 eV at 300 K. The two states' parabolas cross 1.4 eV up, which is the classical barrier to capture without light. Any error in HSE06's gap passes into these energies. This capture is at the level (+2/+1), 1.95 eV above the valence-band top and 0.80 eV below the conduction-band bottom. That isn't among the levels above, since the state at a charge of +2 misses being stable by 0.22 eV where it comes nearest. In that state, with one unpaired electron and 53% of the atoms' spin on four In, it has 3 S at 2.92 Å and 1 Mg at 3.21 Å, where S had 1 Mg at 2.47 Å and 3 In at 2.63 Å (of which 3 In are now 3.82 Å away), and lies 1.3 Å off the site, and one Mg atom has moved 2.1 Å away from the defect's site. Stiff modes rule the phonons' mean energy, and far softer ones the atoms' motion, so that Huang–Rhys factor can't be trusted. In our tests in GaN, this method's emission peaks were 0.15 to 0.9 eV too low.", "The spin isn't settled, since with two unpaired electrons the charge of −1 lies only about 0.04 eV higher than with none. That near the conduction-band bottom, and at so high a charge, (−1/−2) may not lie in the gap at all, given the error of the correction for the cell's size.", "A separate search, for the crystal's doping limits, found this defect lower, with a formation energy at the valence-band top of −3.49 eV at a charge of +5. So which charges are stable isn't settled, nor is any level or energy that this undercuts.", "These numbers aren't settled, and are only for information. The charges that came out stable are +3, +1, −1 and −2. In mid-gap the formation energy came out at 0.96 eV.", "With the Fermi level less than 1.05 eV above the valence-band top its energy is below zero, so it would form until it had pushed the Fermi level back.", "At a charge of −3, where it isn't stable, the last carriers may be the band's own, which only so small a cell holds near the defect. The level (−1/−2) lies inside r²SCAN's own conduction band, and would leave the gap if it moved with that edge to HSE06's. No charge more positive than +3 was calculated, though it may reach one, so a level may be missing, and the formation energy too high. Each charge's spin was chosen at a k-point that splits degenerate levels, and in PBEsol unless another came close there, so a higher one may be the true one. Only the nearest neighbours are listed, so longer bonds may be left out. HSE06 often makes so wide a gap too narrow, by a few tenths of an eV or, in the widest, by over 2 eV, so levels may lie further from one edge or both than is given, and one just inside the true gap may be missed. The edges' error also passes into the formation energies of charged states, and of those with a shallow or localised carrier.", "The remaining notes are on the crystal's structure and ground state.", "Only estimates put some other structures of this formula higher, so one may still be lower. They rest partly on a stored DFT result in our DFT code's r²SCAN+rVV10, shifted by a fit to the scale of our DFT code's r²SCAN, and partly on a structure that a learned potential relaxed, and DFT didn't."], "on_the_method": {"known_error": "This sort of defect wasn't checked systematically, but donors' levels deeper than 0.1 eV were 0.4 eV from measured ones on average, and anion vacancies' 0.6 eV; formation energies were 0.5 eV off for Schottky and Frenkel pairs, nearly all in halides, and a like calculation of neutral oxygen vacancies was 0.8 eV off."}}, "run_times": {"this_property": ["Our DFT code, r²SCAN single point (14 atoms, 3×3×3 k-mesh): 3 s on 4 vCPUs (Intel Xeon 6975P-C).", "Our DFT code, HSE06 single point with band energies (14 atoms, 3×3×3 k-mesh, bands at 1 k-point): 76 s on 16 vCPUs (AMD EPYC).", "Our DFT code, r²SCAN single point with band energies (14 atoms, 4×4×4 k-mesh, bands at 4 k-points): 6 s on 4 vCPUs (AMD EPYC).", "Our DFT code, r²SCAN DFPT Γ-point phonons, permittivity and Born charges with their ground state (14 atoms, 4×4×4 k-mesh, further k-points of its own for the field's response): 32 s on 16 vCPUs (AMD EPYC).", "pydefect, finite-size charge corrections, 30 runs: 2 to 3 s each on 4 vCPUs, summing to 76 s.", "Its runs, timed or not, include those on the perfect crystal, and any on an element, but not those behind its hull of competing phases."]}}